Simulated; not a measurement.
{"formula": "MgB2C2", "space_group": "Cmce", "property": "core-level binding energy in X-ray photoemission", "of": {"line": "C 1s"}, "method": {"name": "HSE06 without the valence electrons' spin–orbit coupling, with a core electron taken out of one atom in a supercell of 80 atoms, and the valence electrons relaxed (ΔSCF)", "program": "dft", "known_error": "In our tests without moments, this calculation in HSE06 missed 25 measured lines of B to Ti by 0.45 eV on average, mostly on the low side."}, "notes": ["The hole leaves the supercell charged. The DFT code adds 0.28 eV for its periodic images, with the electrons' permittivity of 5.7 to 9.8 that it gives in r²SCAN.", "Counted from the valence band's top, an energy tells as much of that top as of the atom's charge, and a spectrum that is counted from the Fermi level would lie higher.", "The sites of C are numbered as the structure lists them, and a value without a site is the mean over its atoms.", "The energies are the calculation's own, with no measured line to set their scale. In the supercell, the DFT code's search for a lower state of the electrons was off. Satellites, vibrations and surfaces are left out.", "The remaining notes are on the crystal's structure and ground state.", "The gap in r²SCAN is typically 20 to 30% too narrow, by our tests."], "structure": {"cell": {"a": 10.881, "b": 9.429, "c": 7.413}, "sites": [["Mg", "8d", 0.1523, 0, 0], ["Mg", "8f", 0, 0.221, 0.4893], ["B", "8e", 0.25, 0.0941, 0.25], ["B", "8f", 0, 0.0883, 0.2242], ["B", "16g", 0.1278, 0.1592, 0.7448], ["C", "8e", 0.25, 0.4267, 0.25], ["C", "8f", 0, 0.0795, 0.7696], ["C", "16g", 0.1245, 0.1746, 0.2238]], "relaxed_in": "r²SCAN", "starting_structure": "a calculated one from the Materials Project"}, "values": {"binding_energy_from_the_valence_band_top_eV": 280.9, "binding_energy_from_the_valence_band_top_by_site_eV": {"C1": 280.56, "C2": 281.15, "C3": 280.94}, "counted_from": "the valence band's top"}, "ground_state": {"method": "r²SCAN", "program": "dft", "energy_above_hull_meV_per_atom": 0, "magnetic_order": "none"}, "notes_on_the_results": {"notes": ["The same calculation in plain r²SCAN gives a mean of 281.76 eV. Part of that difference is the core's own, and alike in all of the element's crystals."]}, "run_times": {"this_property": ["HSE06 single point (40 atoms, 32 k-points): 33 s on 16 vCPUs (AMD EPYC).", "r²SCAN DFPT permittivity and Born charges with their ground state (40 atoms, 48 k-points, further k-points of its own for the field's response): 88 s on 16 vCPUs (AMD EPYC).", "pydefect, image-charge correction: 2 s on 4 vCPUs (AMD EPYC).", "HSE06 ΔSCF core-level binding energy from a ground state and a spin-polarised core-hole run, 3 runs (80 atoms, 16 k-points): 18 to 33 min each on 32 vCPUs (AMD EPYC), summing to 69 min.", "r²SCAN single point (40 atoms, 32 k-points): 12 s on 4 vCPUs (AMD EPYC).", "r²SCAN ΔSCF core-level binding energy from a ground state and a spin-polarised core-hole run, 3 runs (80 atoms, 16 k-points): 80 s to 2.6 min each on 16 vCPUs (AMD EPYC), summing to 5.5 min.", "Together these used 39 vCPU-hours."]}}